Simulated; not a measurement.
{"material": "ZrNi on InAlP₂(001)", "family": "metallic compounds on III–V and II–VI semiconductors", "design": {"semiconductor": "InAlP2", "face": "(001)", "contact": "ZrNi"}, "name": "ZrNi on InAlP₂(001)", "semiconductor": "InAlP2", "semiconductor_face": "(001)", "contact": "ZrNi", "contact_structure": "relaxed from COD 2310219", "contact_space_group": "Cmcm", "spin": "none, so any magnetic order is left out", "terminating_element": null, "segregated_element": null, "method": "Periodic cells of alternating semiconductor and contact, each with two interfaces and its own orientation of the contact, which takes the strain. The learned potential PET-MAD chose each cell's endings and arrangement. Our DFT code then relaxed all but the semiconductor's middle in r²SCAN (PAW, 480 eV). A barrier joins r²SCAN's Fermi level to the bulk's HSE06 band edges through the electrostatic potential in that middle, with spin–orbit coupling in the valence edge. It and the interface energy are means of the cell's two interfaces. The interface energy is against the bulk semiconductor and the strained contact, whose strain energy is the learned potential's, at the chemical potentials given, which are in the middle of any range that is left free, and against the pure element for any added atoms. That with no reservoir has each cell at the potentials that favour it least, of those that the two crystals allow with the difference between the two mixed elements held as given. A relaxation has settled once its forces are under 0.12 eV/Å and the next step promises under 0.03 eV, or once they are under 0.35 eV/Å and two steps have gained under 0.03 eV.", "check_against_measurements": {"summary": "This method failed its comparison with measurements on such contacts. Against 47 published barriers of cleanly laid contacts on III–V crystals, nearly all pure metals and two on an antimony-covered face, it was 0.30 eV off (root mean square), and 0.19 eV too low on average. The difference between two contacts on one crystal was 0.22 eV off, which is worse than the 0.17 eV of predicting none, though the difference between two semiconductors under one metal did beat that. These compounds, the ordered alloys and interface energies are unchecked. So these values are this method's, and aren't known to be a real contact's.", "properties": {}}, "notes": ["every interface is clean and at 0 K; the search lets the outer 3 to 4 Å of each crystal mix, which for a reactive metal can take up most or all of the contact, as that may be only 11 Å thick", "the search is short and can miss the lowest arrangement, and the barriers have no image lowering or band bending", "the k-mesh is shifted to leave out the zone's centre, so states at a band's very edge aren't sampled; a negative barrier means that the Fermi level lies in the band, and its size is rough", "VASP supplied the band edges' small steps from the k-mesh to the true extrema, and the spin–orbit shift", "the two mixed elements' chemical potentials differ as the energies of formation of InP and AlP do, or as nearly as the contact allows", "InAlP₂ is an ordered crystal, which stands for the alloy with equal parts"], "caution": "Some of these results are doubtful; see the notes after them.", "electron_barrier_eV": 1.04, "hole_barrier_eV": 1.19, "hse06_band_gap_eV": 2.23, "interface_energy_J_per_m2": -0.8, "interface_energy_with_no_reservoir_J_per_m2": -0.05, "values_are": "means over the cells", "cells_without_a_result": 0, "barrier_standard_error_eV": 0.14, "barrier_standard_error_is": "from the 0.14 eV by which such a contact's cells usually scatter", "chemical_potentials_against_the_elements_eV": {"In": -0.36, "Al": -1.1, "P": -0.36, "Zr": -0.46, "Ni": -0.46}, "cells": [{"contact_face": "(010)", "contact_strains_percent": [4.7, -0.2], "area_angstrom2": 96.6, "formula": "Al24In25Ni28P56Zr42", "electron_barrier_eV": 1.04, "hole_barrier_eV": 1.19, "interface_energy_J_per_m2": -0.8, "rough_electron_barriers_at_the_semiconductors_upper_and_lower_faces_from_the_field_in_its_middle_eV": [0.94, 1.14], "k_mesh": [4, 2, 1], "largest_force_eV_per_angstrom": 0.105, "relaxation_settled": true, "thickest_mixed_layer_angstrom": 2.1, "contact_atoms": 70, "contact_atoms_over_3.6_angstrom_from_the_semiconductors": 38, "structure_from_the_learned_potential": {"lattice_angstrom": [[-8.024, 0.0, 0.0], [-4.012, -12.035, 0.0], [1.187, -2.094, 37.371]], "species": ["Ni", "Ni", "Ni", "Ni", "Ni", "Ni", "Ni", "Zr", "Zr", "Zr", "Zr", "Zr", "Zr", "Zr", "P", "Zr", "Zr", "Zr", "Zr", "Zr", "Zr", "Zr", "P", "P", "P", "P", "P", "P", "In", "In", "In", "In", "In", "In", "In", "P", "P", "P", "P", "P", "P", "Al", "Al", "Al", "Al", "Al", "Al", "P", "P", "P", "P", "P", "P", "In", "In", "In", "In", "In", "In", "P", "P", "P", "P", "P", "P", "Al", "Al", "Al", "Al", "Al", "Al", "P", "P", "P", "P", "P", "P", "In", "In", "In", "In", "In", "In", "P", "P", "P", "P", "P", "P", "Al", "Al", "Al", "Al", "Al", "Al", "P", "P", "P", "P", "P", "P", "In", "In", "In", "In", "In", "In", "P", "P", "P", "P", "P", "P", "Al", "Al", "Al", "Al", "Al", "Al", "P", "P", "P", "P", "P", "P", "P", "Zr", "Zr", "Zr", "Zr", "Zr", "Zr", "Zr", "Zr", "Zr", "Zr", "Zr", "Zr", "Zr", "Zr", "Ni", "Ni", "Ni", "Ni", "Ni", "Ni", "Ni", "Ni", "Ni", "Ni", "Ni", "Ni", "Ni", "Ni", "Zr", "Zr", "Zr", "Zr", "Zr", "Zr", "Zr", "Zr", "Zr", "Zr", "Zr", "Zr", "Zr", "Zr", "Ni", "Ni", "Ni", "Ni", "Ni", "Ni", "Ni"], "cartesian_positions_angstrom": [[-6.31, -6.105, -15.565], [-8.686, -2.911, -15.544], [-7.112, -11.563, -15.492], [-5.511, -1.027, -15.549], [-3.539, -4.552, -15.521], [-3.804, -9.604, -15.541], [-9.487, -8.006, -15.542], [-3.892, -7.065, -15.052], [-6.097, -3.535, -15.013], [-8.984, -5.472, -14.996], [-3.084, -2.063, -14.966], [-9.464, -10.528, -14.985], [-8.058, -0.502, -14.956], [-7.009, -8.438, -14.886], [-5.524, -10.457, -14.584], [-3.553, -4.649, -12.807], [-6.589, -5.958, -12.784], [-5.514, -1.056, -12.771], [-8.553, -2.881, -12.746], [-9.587, -7.808, -12.629], [-3.843, -9.932, -12.672], [-6.461, -11.714, -12.494], [-4.155, -7.236, -12.43], [-9.03, -10.48, -12.321], [-6.001, -3.569, -12.247], [-3.075, -2.163, -12.2], [-7.977, -0.424, -12.207], [-9.085, -5.317, -12.168], [-6.674, -8.669, -11.755], [-5.981, -1.579, -9.903], [-9.917, -9.463, -9.887], [-6.085, -6.158, -9.866], [-9.943, -6.498, -9.792], [-2.103, -1.326, -9.747], [-6.004, -10.465, -9.67], [-8.031, -1.997, -8.396], [-4.005, -6.034, -8.365], [-3.91, -10.044, -8.338], [-4.048, -2.017, -8.261], [-8.05, -10.019, -8.239], [-8.018, -5.998, -8.213], [-4.009, -8.029, -7.015], [-7.983, -0.02, -7.016], [-4.006, -4.032, -7.016], [-8.04, -3.967, -7.012], [-4.048, -0.012, -6.959], [-8.001, -8.014, -6.942], [-10.036, -8.024, -5.693], [-2.011, -4.006, -5.704], [-5.988, -8.027, -5.687], [-6.021, -4.008, -5.718], [-10.043, -12.044, -5.666], [-6.002, -12.027, -5.722], [-10.03, -10.03, -4.14], [-2.006, -6.018, -4.14], [-6.018, -10.03, -4.14], [-6.018, -6.018, -4.14], [-6.018, -2.006, -4.14], [-2.006, -2.006, -4.14], [-8.024, -10.03, -2.588], [-8.024, -6.018, -2.588], [-4.012, -10.03, -2.588], [-4.012, -6.018, -2.588], [-4.012, -2.006, -2.588], [-8.024, -2.006, -2.588], [-8.024, -8.024, -1.294], [-8.024, -4.012, -1.294], [-4.012, -8.024, -1.294], [-4.012, -4.012, -1.294], [-8.024, -12.035, -1.294], [0.0, 0.0, -1.294], [-10.03, -8.024, 0.0], [-2.006, -4.012, 0.0], [-6.018, -8.024, 0.0], [-6.018, -4.012, 0.0], [-10.03, -12.035, 0.0], [-6.018, -12.035, 0.0], [-10.03, -10.03, 1.552], [-2.006, -6.018, 1.552], [-6.018, -10.03, 1.552], [-6.018, -6.018, 1.552], [-6.018, -2.006, 1.552], [-2.006, -2.006, 1.552], [-8.024, -10.03, 3.104], [-8.024, -6.018, 3.104], [-4.012, -10.03, 3.104], [-4.012, -6.018, 3.104], [-4.012, -2.006, 3.104], [-8.024, -2.006, 3.104], [-8.024, -8.024, 4.398], [-8.024, -4.012, 4.398], [-4.012, -8.024, 4.398], [-4.012, -4.012, 4.398], [-8.024, -12.035, 4.398], [0.0, 0.0, 4.398], [-10.036, -8.031, 5.667], [-2.007, -4.018, 5.71], [-6.02, -7.928, 5.674], [-6.018, -4.02, 5.787], [-10.026, -12.145, 5.674], [-6.011, -12.04, 5.667], [-10.017, -10.107, 7.117], [-6.028, -9.966, 7.117], [-1.94, -1.989, 7.247], [-2.082, -6.046, 7.247], [-5.939, -2.009, 7.39], [-6.108, -6.028, 7.391], [-4.01, -10.048, 8.603], [-8.02, -10.046, 8.655], [-3.859, -1.848, 8.922], [-8.188, -6.205, 8.919], [-4.058, -5.975, 8.943], [-7.988, -2.078, 8.943], [-3.646, -8.134, 9.976], [-4.384, -11.959, 9.979], [-8.662, -4.165, 10.066], [-3.388, -3.891, 10.067], [-8.879, -8.333, 10.037], [-7.169, -11.763, 10.042], [-5.129, -8.37, 11.945], [-10.939, -11.736, 11.961], [-4.622, -3.207, 12.118], [-7.44, -4.855, 12.119], [-8.031, -10.051, 12.104], [-1.792, -1.5, 12.235], [-2.242, -6.566, 12.224], [-5.54, -10.96, 12.508], [-10.52, -9.146, 12.501], [-7.236, -2.28, 12.566], [-4.825, -5.786, 12.55], [-2.016, -4.032, 12.656], [-4.368, -0.612, 12.642], [-7.684, -7.454, 12.641], [-10.95, -11.73, 14.753], [-5.117, -8.394, 14.737], [-8.022, -10.061, 14.781], [-4.598, -3.218, 14.815], [-7.47, -4.838, 14.818], [-1.735, -1.446, 14.871], [-2.296, -6.622, 14.848], [-7.145, -2.27, 15.274], [-4.93, -5.798, 15.237], [-5.459, -10.924, 15.32], [-10.611, -9.196, 15.286], [-4.359, -0.619, 15.303], [-7.686, -7.451, 15.286], [-2.008, -4.031, 15.381], [-9.48, -10.911, 16.89], [-0.265, -0.58, 16.983], [-3.22, -2.335, 16.938], [-8.834, -5.737, 16.942], [-6.026, -4.029, 16.928], [-3.794, -7.511, 16.9], [-6.577, -9.195, 16.925], [-4.03, -10.078, 17.505], [-6.885, -11.778, 17.508], [-5.77, -1.438, 17.484], [-3.448, -4.927, 17.463], [-8.605, -3.139, 17.525], [-6.309, -6.625, 17.448], [-9.175, -8.334, 17.442], [-9.485, -10.899, 19.602], [-0.295, -0.604, 19.872], [-3.128, -2.334, 19.634], [-8.881, -5.788, 19.649], [-5.991, -4.044, 19.638], [-3.759, -7.451, 19.622], [-6.649, -9.168, 19.661], [-4.108, -10.043, 20.247], [-6.913, -11.748, 20.257], [-5.645, -1.458, 20.215], [-3.38, -4.905, 20.19], [-8.582, -3.224, 20.248], [-6.323, -6.604, 20.199], [-9.246, -8.329, 20.172]]}, "structure_relaxed_in_r2scan": {"lattice_angstrom": [[-8.024, 0.0, 0.0], [-4.012, -12.035, 0.0], [1.228, -2.065, 37.362]], "species": ["Ni", "Ni", "Ni", "Ni", "Ni", "Ni", "Ni", "Zr", "Zr", "Zr", "Zr", "Zr", "Zr", "Zr", "P", "Zr", "Zr", "Zr", "Zr", "Zr", "Zr", "Zr", "P", "P", "P", "P", "P", "P", "In", "In", "In", "In", "In", "In", "In", "P", "P", "P", "P", "P", "P", "Al", "Al", "Al", "Al", "Al", "Al", "P", "P", "P", "P", "P", "P", "In", "In", "In", "In", "In", "In", "P", "P", "P", "P", "P", "P", "Al", "Al", "Al", "Al", "Al", "Al", "P", "P", "P", "P", "P", "P", "In", "In", "In", "In", "In", "In", "P", "P", "P", "P", "P", "P", "Al", "Al", "Al", "Al", "Al", "Al", "P", "P", "P", "P", "P", "P", "In", "In", "In", "In", "In", "In", "P", "P", "P", "P", "P", "P", "Al", "Al", "Al", "Al", "Al", "Al", "P", "P", "P", "P", "P", "P", "P", "Zr", "Zr", "Zr", "Zr", "Zr", "Zr", "Zr", "Zr", "Zr", "Zr", "Zr", "Zr", "Zr", "Zr", "Ni", "Ni", "Ni", "Ni", "Ni", "Ni", "Ni", "Ni", "Ni", "Ni", "Ni", "Ni", "Ni", "Ni", "Zr", "Zr", "Zr", "Zr", "Zr", "Zr", "Zr", "Zr", "Zr", "Zr", "Zr", "Zr", "Zr", "Zr", "Ni", "Ni", "Ni", "Ni", "Ni", "Ni", "Ni"], "cartesian_positions_angstrom": [[-6.351, -6.12, -15.559], [-8.704, -2.912, -15.576], [-7.151, -11.582, -15.494], [-5.518, -1.04, -15.572], [-3.575, -4.569, -15.558], [-3.839, -9.634, -15.52], [-9.537, -8.02, -15.534], [-3.929, -7.066, -15.021], [-6.114, -3.544, -15.009], [-9.036, -5.442, -14.983], [-3.104, -2.097, -14.97], [-9.48, -10.548, -14.988], [-8.073, -0.508, -14.951], [-7.078, -8.434, -14.861], [-5.572, -10.468, -14.569], [-3.559, -4.657, -12.791], [-6.578, -5.944, -12.739], [-5.594, -1.014, -12.748], [-8.583, -2.862, -12.767], [-9.628, -7.773, -12.593], [-3.802, -9.937, -12.682], [-6.484, -11.754, -12.452], [-4.152, -7.253, -12.41], [-9.016, -10.452, -12.339], [-6.024, -3.543, -12.267], [-3.123, -2.168, -12.246], [-8.027, -0.409, -12.208], [-9.078, -5.312, -12.212], [-6.691, -8.663, -11.749], [-5.928, -1.568, -9.898], [-9.919, -9.495, -9.91], [-6.071, -6.126, -9.858], [-9.935, -6.507, -9.801], [-2.09, -1.361, -9.771], [-5.99, -10.472, -9.704], [-8.01, -2.01, -8.416], [-3.989, -6.022, -8.364], [-3.907, -10.045, -8.343], [-4.015, -2.019, -8.244], [-8.043, -10.024, -8.249], [-8.016, -5.999, -8.21], [-4.002, -8.026, -7.025], [-7.98, -0.03, -7.031], [-3.991, -4.037, -7.002], [-8.032, -3.968, -7.009], [-4.038, -0.014, -6.956], [-7.996, -8.017, -6.948], [-10.031, -8.026, -5.69], [-2.0, -4.008, -5.689], [-5.982, -8.026, -5.687], [-6.014, -4.008, -5.709], [-10.04, -12.044, -5.666], [-5.994, -12.025, -5.717], [-10.03, -10.03, -4.14], [-2.006, -6.018, -4.14], [-6.018, -10.03, -4.14], [-6.018, -6.018, -4.14], [-6.018, -2.006, -4.14], [-2.006, -2.006, -4.14], [-8.024, -10.03, -2.588], [-8.024, -6.018, -2.588], [-4.012, -10.03, -2.588], [-4.012, -6.018, -2.588], [-4.012, -2.006, -2.588], [-8.024, -2.006, -2.588], [-8.024, -8.024, -1.294], [-8.024, -4.012, -1.294], [-4.012, -8.024, -1.294], [-4.012, -4.012, -1.294], [-8.024, -12.035, -1.294], [0.0, 0.0, -1.294], [-10.03, -8.024, 0.0], [-2.006, -4.012, 0.0], [-6.018, -8.024, 0.0], [-6.018, -4.012, 0.0], [-10.03, -12.035, 0.0], [-6.018, -12.035, 0.0], [-10.03, -10.03, 1.552], [-2.006, -6.018, 1.552], [-6.018, -10.03, 1.552], [-6.018, -6.018, 1.552], [-6.018, -2.006, 1.552], [-2.006, -2.006, 1.552], [-8.024, -10.03, 3.104], [-8.024, -6.018, 3.104], [-4.012, -10.03, 3.104], [-4.012, -6.018, 3.104], [-4.012, -2.006, 3.104], [-8.024, -2.006, 3.104], [-8.024, -8.024, 4.398], [-8.024, -4.012, 4.398], [-4.012, -8.024, 4.398], [-4.012, -4.012, 4.398], [-8.024, -12.035, 4.398], [0.0, 0.0, 4.398], [-10.043, -8.025, 5.681], [-2.008, -4.012, 5.733], [-6.018, -7.921, 5.674], [-6.018, -4.013, 5.79], [-10.03, -12.143, 5.675], [-6.006, -12.04, 5.681], [-10.019, -10.112, 7.122], [-6.028, -9.952, 7.12], [-1.906, -1.982, 7.28], [-2.12, -6.045, 7.274], [-5.928, -2.008, 7.395], [-6.119, -6.02, 7.391], [-4.013, -10.038, 8.601], [-8.023, -10.027, 8.653], [-3.854, -1.81, 8.911], [-8.197, -6.214, 8.899], [-4.112, -5.951, 9.016], [-7.938, -2.088, 9.02], [-3.633, -8.135, 9.976], [-4.399, -11.94, 9.977], [-8.663, -4.204, 10.072], [-3.398, -3.835, 10.07], [-8.878, -8.315, 10.035], [-7.174, -11.736, 10.036], [-5.128, -8.446, 11.932], [-10.936, -11.666, 11.944], [-4.673, -3.294, 12.09], [-7.397, -4.78, 12.095], [-8.029, -10.062, 12.154], [-1.892, -1.493, 12.24], [-2.142, -6.573, 12.23], [-5.538, -10.997, 12.518], [-10.517, -9.112, 12.511], [-7.391, -2.165, 12.372], [-4.672, -5.91, 12.363], [-2.026, -4.032, 12.647], [-4.402, -0.624, 12.597], [-7.651, -7.463, 12.61], [-10.968, -11.744, 14.702], [-5.104, -8.387, 14.696], [-8.023, -10.069, 14.76], [-4.609, -3.226, 14.747], [-7.472, -4.834, 14.745], [-1.751, -1.438, 14.848], [-2.294, -6.622, 14.834], [-7.136, -2.272, 15.27], [-4.956, -5.798, 15.237], [-5.434, -10.91, 15.371], [-10.634, -9.213, 15.349], [-4.405, -0.642, 15.334], [-7.645, -7.435, 15.316], [-2.007, -4.025, 15.432], [-9.495, -10.924, 16.893], [-0.269, -0.581, 16.974], [-3.24, -2.333, 16.906], [-8.818, -5.731, 16.911], [-6.034, -4.027, 16.893], [-3.795, -7.502, 16.89], [-6.552, -9.186, 16.932], [-4.028, -10.082, 17.508], [-6.889, -11.769, 17.48], [-5.784, -1.441, 17.466], [-3.45, -4.922, 17.433], [-8.593, -3.13, 17.488], [-6.293, -6.617, 17.438], [-9.156, -8.342, 17.41], [-9.484, -10.894, 19.617], [-0.289, -0.609, 19.867], [-3.119, -2.326, 19.616], [-8.866, -5.784, 19.611], [-5.983, -4.032, 19.616], [-3.752, -7.461, 19.619], [-6.653, -9.15, 19.67], [-4.125, -10.039, 20.258], [-6.909, -11.718, 20.248], [-5.632, -1.46, 20.22], [-3.377, -4.9, 20.16], [-8.574, -3.221, 20.221], [-6.299, -6.587, 20.196], [-9.242, -8.33, 20.161]]}}], "notes_on_the_results": {"notes": ["in cell 1 the two interfaces together are rich in the semiconductor's anions, as the search could choose among a face's endings and add atoms; a real contact with fewer to draw on could have another barrier", "in its cell the two crystals have mixed, so the interface isn't abrupt: the barrier there is that of the mixed layer found, and not of the contact's own crystal and face, and the interface energy includes the heat of that reaction, as far as this thin cell and short search let it go", "the search could add or remove atoms at the chemical potentials given, as if from a reservoir, and the interface energy includes what that gained; had the two crystals been their only source, with pure elements left over or the alloy's proportions shifted, the same cells would give −0.05 J/m², or less if those elements reacted in turn", "along (001) this ordered alloy is a stack of pure planes, and the search tried only three of each face's four endings, so which parent compound's layer meets the contact, and a surplus of up to a plane, may come from that limit or from only a slight preference"]}, "run_times": ["structure search with the learned potential PET-MAD (175 atoms): 1,082 s on 16 vCPUs (AMD EPYC).", "r²SCAN relaxation in our DFT code (175 atoms): 263 s on 16 vCPUs (AMD EPYC).", "r²SCAN single point in our DFT code (175 atoms): 746 s on 16 vCPUs (AMD EPYC)."]}